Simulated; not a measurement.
{"formula": "Ho2Si2O7", "space_group": "Pnma", "property": "lattice thermal conductivity", "of": {"temperature_K": 300}, "method": {"name": "the phonons' Boltzmann equation with three-phonon, four-phonon and isotope scattering, and wave-like tunnelling between branches, on forces from r²SCAN", "program": "Our DFT code, phono3py 4.13 and FourPhonon 1.3, with our own scripts for the force constants", "known_error": "In our test of r²SCAN near 300 K on 44 crystals that are bonded in three dimensions, it lay typically 13% above single crystals' measured values and 50% above polycrystals', and one in ten was off by a factor of 2."}, "notes": ["The crystal is taken as perfectly ordered, and any mixing of its elements on one kind of site, as in a solid solution, would usually lower the conductivity, and greatly if their masses differ widely.", "The conductivity is a mean over directions, for the perfect lattice as it is at 0 K, whether or not that survives to this temperature.", "The force constants were fitted to the forces in 36 randomly displaced supercells, with Born charges found by perturbation theory in our DFT code with r²SCAN.", "The strongest bonds set the cubic forces' share, which says little of a loosely held atom.", "The carriers' medians are weighted by the heat that each mode carries, and that of the free path needn't be the product of the other two. These medians follow whichever modes still carry the heat, so more scattering can raise them.", "Branches are counted from the lowest at each wavevector.", "The phonons' mesh has 105 wavevectors, and a listed mode's share of the heat is that of all its equivalent wavevectors together. The modes nearest Γ also stand for the longer waves that the mesh misses, so their shares, and those of the lowest frequencies, depend on the mesh.", "Tunnelling between branches is in the conductivity, and is left out of the shares of the heat and of the medians.", "The 4f levels of Ho, which scatter phonons and hold heat in a real crystal, are left out.", "Wavevectors q are in the reciprocal axes of the conventional cell.", "Our tests of these vibrations against measurement had no crystal with a partly filled 4f shell in the core.", "The remaining notes are on the crystal's structure and ground state.", "Ho is calculated as trivalent, with its 4f electrons held in the core, so their moment and levels are left out. Its PAW file is pslibrary's, regenerated with an added f projector that was set by agreement with VASP.", "The gap in r²SCAN is usually too narrow, but the 4f levels that are left out, above all Pr's and Tb's, can really lie inside a wide gap, and make the real one narrower still."], "values": {"conductivity_W_per_m_K": 5.6, "conductivity_by_axis_W_per_m_K": {"a": 4.8, "b": 6.2, "c": 5.8}, "isotopically_pure_conductivity_W_per_m_K": 5.6, "conductivity_in_100_nm_grains_W_per_m_K": 3.3, "conductivity_by_axis_within_one_100_nm_grain_W_per_m_K": {"a": 2.7, "b": 3.9, "c": 3.4}, "frequency_below_which_heat_is_carried_in_100_nm_grains_cm-1": {"50%": 66, "90%": 169}, "percent_of_heat_by_the_lowest_three_branches_in_100_nm_grains": 55, "lattice_thermal_diffusivity_mm2_per_s": 2.5, "isochoric_heat_capacity_MJ_per_m3_K": 2.27, "heat_carriers": {"median_free_path_nm": 72, "median_speed_km_per_s": 2.9, "median_lifetime_ps": 20, "percent_of_heat_capacity_that_carries_half_the_heat": 0.56}, "frequency_below_which_heat_is_carried_cm-1": {"50%": 51, "90%": 119}, "percent_of_heat_by_frequency_cm-1": {"0 to 40": 28, "40 to 60": 29, "60 to 80": 21, "80 to 100": 8, "100 to 120": 4, "120 to 140": 2, "140 to 160": 2, "160 to 180": 1, "180 to 200": 1, "over 200": 5}, "percent_of_heat_by_branch": {"1": 31, "2": 22, "3": 16, "4": 4, "5": 7, "6": 2, "7 to 132": 19}, "modes_that_carry_the_most_heat": [{"branch": 3, "at": "q = (0, 0, 1/7)", "equivalent_wavevectors": 2, "frequency_cm-1": 52, "speed_km_per_s": 5.1, "lifetime_ps": 33, "percent_of_heat": 4.8}, {"branch": 3, "at": "q = (0, 1/5, 0)", "equivalent_wavevectors": 2, "frequency_cm-1": 50, "speed_km_per_s": 5.9, "lifetime_ps": 24, "percent_of_heat": 4.0}, {"branch": 2, "at": "q = (1/3, 0, 0)", "equivalent_wavevectors": 2, "frequency_cm-1": 28, "speed_km_per_s": 3.4, "lifetime_ps": 65, "percent_of_heat": 3.6}, {"branch": 1, "at": "q = (1/3, 0, 0)", "equivalent_wavevectors": 2, "frequency_cm-1": 28, "speed_km_per_s": 3.2, "lifetime_ps": 65, "percent_of_heat": 3.4}, {"branch": 1, "at": "q = (1/3, 1/5, 1/7)", "equivalent_wavevectors": 8, "frequency_cm-1": 42, "speed_km_per_s": 2.6, "lifetime_ps": 30, "percent_of_heat": 3.2}, {"branch": 2, "at": "q = (0, 1/5, 0)", "equivalent_wavevectors": 2, "frequency_cm-1": 36, "speed_km_per_s": 4.1, "lifetime_ps": 41, "percent_of_heat": 3.2}, {"branch": 1, "at": "q = (0, 1/5, 1/7)", "equivalent_wavevectors": 4, "frequency_cm-1": 33, "speed_km_per_s": 2.5, "lifetime_ps": 58, "percent_of_heat": 3.2}, {"branch": 1, "at": "q = (1/3, 0, 1/7)", "equivalent_wavevectors": 4, "frequency_cm-1": 38, "speed_km_per_s": 2.8, "lifetime_ps": 46, "percent_of_heat": 3.2}], "heat_capacity_weighted_anharmonic_linewidth_percent_of_frequency": 1.7, "cubic_forces_at_classical_thermal_displacements_percent_of_harmonic": 13, "four_phonon_percent_of_heat_carrying_phonons_scattering": 4, "tunnelling_percent_of_conductivity": 6}, "structure": {"cell": {"a": 13.592, "b": 8.091, "c": 5.014}, "sites": [["Ho", "8d", 0.1252, 0.0105, 0.1612], ["Si", "4c", 0.182, 0.25, 0.6216], ["Si", "4c", 0.4587, 0.25, 0.1248], ["O", "4c", 0.0799, 0.25, 0.4372], ["O", "4c", 0.1554, 0.25, 0.9339], ["O", "4c", 0.399, 0.25, 0.8464], ["O", "8d", 0.0481, 0.5799, 0.7918], ["O", "8d", 0.2335, 0.0846, 0.5092]], "relaxed_in": "r²SCAN", "starting_structure": "a calculated one from the Open Quantum Materials Database"}, "ground_state": {"method": "r²SCAN", "program": "our DFT code", "energy_above_hull_meV_per_atom": 8, "magnetic_order_without_4f_moments": "none"}, "notes_on_the_results": {"notes": ["The conductivity would be 4% higher without four-phonon scattering, and unchanged in the relaxation-time approximation.", "Our own correction for the longest sound waves, which phono3py's mesh samples poorly, gives 21% of the conductivity.", "The grains' walls are taken to scatter every phonon. The conductivity in grains includes 0.35 W/(m K) of tunnelling, which was calculated again with the walls' scattering added to the modes' widths. The values by axis within one grain include tunnelling.", "Tunnelling isn't calculated again for the mean values without four-phonon scattering and with one isotope of each element, but is held at 0.35 W/(m K).", "By the fitted force constants, the lowest optical mode at Γ is 68 cm⁻¹, moving the atoms mostly along c, with 73% of its kinetic energy on Ho, 17% on O and 10% on Si; and the lowest mode of the waves that double the cell, at q = (1/2, 0, 0), is 40 cm⁻¹, moving the atoms mostly along c, with 69% of its kinetic energy on Ho, 20% on O and 10% on Si. A mode can be low because its atoms are heavy, so these shares needn't show which atom is held most loosely.", "A separate calculation of its harmonic spectrum, by frozen waves, found no imaginary mode at its own wavevectors.", "The remaining notes are on the crystal's structure and ground state.", "The crystal lies 8 meV per atom above another structure of this formula, one built by analogy with a form of Er₂Si₂O₇, in space group C2/m."]}, "run_times": {"this_property": ["Drawing of randomly displaced supercells: 3 s on 4 vCPUs (AMD EPYC).", "Our DFT code, r²SCAN single point, 40 runs: from 10 s (132 atoms, 2 k-points) to 55 s (220 atoms, 4 k-points) on 16 vCPUs, summing to 16 min.", "Our DFT code, r²SCAN DFPT permittivity and Born charges with their ground state (44 atoms, 24 k-points): 4.0 min on 16 vCPUs (AMD EPYC).", "phono3py and FourPhonon, phonon Boltzmann transport with three-phonon scattering and randomly sampled four-phonon processes, after a fit of force constants to given forces (44 atoms, 105 three-phonon q-points): 11 min on 16 vCPUs (AMD EPYC).", "Together these used 8.2 vCPU-hours."]}}